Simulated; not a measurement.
{"formula": "Zn2SiS4", "space_group": "I-42m", "property": "Seebeck coefficient against doping and temperature", "of": {"carriers": "holes"}, "method": {"name": "Boltzmann equation at a constant relaxation time, on HSE06's bands with spin–orbit coupling, as our own script fitted them to its levels and r²SCAN's", "program": "The DFT code and BoltzTraP2 26.3.1", "known_error": "In our only tests with gaps over 1 eV in r²SCAN, on three oxides and TiCoSb, whose gaps reach 2.2 eV, it fell short of all 14 measured coefficients, typically by a third."}, "notes": ["BoltzTraP2 interpolated the bands from 184 k-points that symmetry leaves distinct, and misses further points near the edges by about 1 meV.", "Each mass is that of one parabolic band with as many holes and the same conductivity or Seebeck coefficient.", "The values without an axis are for grains of all orientations side by side.", "While one sign of carrier conducts, the coefficient depends on how the relaxation time changes with energy, and not on its length. The second set of values has scattering in proportion to the density of states, which in doped crystals missed measurements by more, nearly always falling short, and sometimes had the wrong sign.", "Doping only moves the Fermi level in the static crystal's bands, which is crude at 10²¹ per cm³. Phonon drag and polarons are left out, and whether the crystal can be so doped or so heated isn't calculated.", "The remaining notes are on the crystal's structure and ground state.", "The gap in r²SCAN is typically 20 to 30% too narrow, by our tests."], "caution": "Some of these results are doubtful; see the notes after them.", "values": {"net_doping_per_cm3": [1e+18, 1e+19, 1e+20, 1e+21], "seebeck_coefficient_microvolt_per_K": {"300 K": [548, 353, 186, 106], "600 K": [716, 518, 328, 170], "900 K": [788, 590, 394, 209]}, "seebeck_coefficient_with_scattering_by_density_of_states_microvolt_per_K": {"300 K": [461, 266, 90, -11], "600 K": [586, 389, 197, 46], "900 K": [672, 474, 279, 110]}, "seebeck_coefficient_by_axis_microvolt_per_K": {"a": {"300 K": [551, 356, 190, 112], "600 K": [723, 526, 336, 175], "900 K": [794, 596, 400, 214]}, "c": {"300 K": [544, 349, 180, 97], "600 K": [706, 508, 318, 162], "900 K": [780, 582, 386, 202]}}, "conductivity_over_relaxation_time_1e18_per_ohm_m_s": {"300 K": [0.03, 0.3, 2.7, 18], "600 K": [0.019, 0.19, 1.8, 14], "900 K": [0.013, 0.13, 1.3, 12]}, "conductivity_over_relaxation_time_by_axis_1e18_per_ohm_m_s": {"a": {"300 K": [0.025, 0.24, 2.2, 16], "600 K": [0.016, 0.16, 1.6, 13], "900 K": [0.012, 0.12, 1.2, 10]}, "c": {"300 K": [0.041, 0.41, 3.7, 23], "600 K": [0.024, 0.24, 2.3, 18], "900 K": [0.016, 0.16, 1.6, 14]}}, "fermi_level_below_the_valence_band_top_eV": {"300 K": [-0.1, -0.03, 0.04, 0.14], "600 K": [-0.28, -0.16, -0.04, 0.1], "900 K": [-0.5, -0.33, -0.15, 0.05]}, "conductivity_mass_in_electron_masses": {"300 K": [0.93, 0.95, 1.0, 1.6], "600 K": [1.5, 1.5, 1.6, 1.9], "900 K": [2.1, 2.1, 2.1, 2.4]}, "seebeck_mass_in_electron_masses": {"300 K": [1.5, 1.6, 1.8, 3.9], "600 K": [2.8, 2.8, 3.0, 3.7], "900 K": [3.3, 3.3, 3.3, 3.5]}, "highest_power_factor_over_relaxation_time_1e10_W_per_m_K2_s": {"300 K": 20, "600 K": 42, "900 K": 51}, "doping_at_that_power_factor_per_cm3": {"300 K": 1e+21, "600 K": 1e+21, "900 K": 1e+21}, "seebeck_coefficient_at_that_power_factor_microvolt_per_K": {"300 K": 106, "600 K": 170, "900 K": 209}, "gap_of_these_bands_eV": 4.11}, "structure": {"cell": {"a": 5.47, "c": 9.676}, "sites": [["Zn", "4d", 0, 0.5, 0.25], ["Si", "2a", 0, 0, 0], ["S", "8i", 0.2352, 0.2352, 0.1146]], "relaxed_in": "r²SCAN", "starting_structure": "a calculated one, made by putting other elements into a structure from the Materials Project or the Crystallography Open Database and relaxing it with the learned potential PET-OMat"}, "ground_state": {"method": "r²SCAN", "program": "dft", "energy_above_hull_meV_per_atom": 5, "magnetic_order": "none"}, "notes_on_the_results": {"notes": ["The bands are r²SCAN's, corrected by a fit to HSE06's own levels at 56 k-points. Near the edges the fit misses a point that is left out of it by about 2 meV, on average.", "The bands have a gap of 4.11 eV, against a gap of 3.43 eV in r²SCAN with spin–orbit coupling.", "Within 0.3 eV of their top, the valence bands have maxima at the zone-boundary point k = (0.5, 0.5, 0) (2 valleys), at a point near k = (0.56, 0, 0.01) (4 valleys, 0.11 eV lower) and at Γ (one valley, 0.26 eV lower). Here k is in the reciprocal axes of the conventional cell. Valleys with a barrier of under 15 meV between them count as one.", "The highest power factor is sought among the dopings of 10¹⁷ to 10²¹ per cm³ that give the coefficient the carriers' own sign, and leave the Fermi level within 0.5 eV of the gap. At 300, 600 and 900 K it is still rising at one of those limits."]}, "run_times": {"this_property": ["r²SCAN+SOC single point with band energies, 3 runs (7 atoms, 75 k-points): from 10 s (bands at 30 k-points) to 43 s (bands at 148 k-points) on 16 vCPUs (Intel Xeon), summing to 63 s.", "r²SCAN+SOC single point with band energies, 3 runs (7 atoms, 75 k-points): from 6 s (bands at 4 k-points) to 11 s (bands at 8 k-points) on 4 vCPUs, summing to 27 s.", "Gaussian-process model of a hybrid's correction to the bands, 3 runs: 2 s each on 4 vCPUs (AMD EPYC), summing to 6 s.", "HSE06+SOC single point with band energies, 2 runs (7 atoms, 32 k-points, light settings): 70 s (bands at 20 k-points) and 89 s (bands at 28 k-points) on 16 vCPUs (AMD EPYC).", "BoltzTraP2, band interpolation and Boltzmann transport (7 atoms, 16 bands, 184 irreducible k-points): 6 s on 4 vCPUs (AMD EPYC).", "BoltzTraP2, band interpolation and search for valleys (7 atoms, 16 bands, 184 irreducible k-points): 3 s on 4 vCPUs (AMD EPYC).", "Together these used 62 vCPU-minutes."]}}